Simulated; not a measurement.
{"formula": "CdInPSe", "space_group": "R3m", "property": "surface energy and band edges", "of": {"face": "(1 0 -1 1)", "terminations": ["Se, with In at 0.45 Å beneath it as cut", "Cd, with P at 0.43 Å beneath it as cut"]}, "method": {"name": "r²SCAN+rVV10 on a slab, with HSE06 for the band edges that are marked so", "program": "dft", "known_error": "We haven't tested such a face's values against measurement."}, "notes": ["The surface stress is rough: in our test on one face of a metal, it went from 0.8 to 1.9 N/m with the mesh and the thickness.", "The cut breaks 6.7 Cd–Se (2.65 Å) and 3.3 In–P (2.55 Å) bonds per nm², for the two new faces together.", "The slab's two sides differ, so its energy and stress are their means, and any pair of numbers is in the order of the terminations.", "The slab is bare and stoichiometric. A learned potential (PET-OMat) chose its cut and starting positions, from which r²SCAN+rVV10 relaxed it, with its middle held. A reconstruction may have been missed."], "caution": "Some of these results are doubtful; see the notes after them.", "values": {"mean_surface_energy_J_per_m2": 0.9, "ionisation_energy_eV": null, "electron_affinity_eV": null, "mean_tensile_surface_stress_averaged_over_directions_N_per_m": 0.3, "outer_atoms_move_out_from_slab_middle_A": [{"Se": 0.3}, {"Cd": -0.75}]}, "structure": {"cell": {"a": 4.211, "c": 20.953}, "sites": [["Cd", "3a", 0, 0, 0], ["In", "3a", 0, 0, 0.4903], ["P", "3a", 0, 0, 0.1207], ["Se", "3a", 0, 0, 0.6165]], "relaxed_in": "r²SCAN+rVV10", "starting_structure": "a calculated one, made by putting other elements into a structure from the Materials Project or the Crystallography Open Database and relaxing it with the learned potential PET-OMat", "slab": {"atoms": 24, "thickness_A": 21.6, "surface_cell": {"a": 4.21, "b": 7.4, "gamma": 106.5}}}, "ground_state": {"method": "r²SCAN+rVV10", "program": "dft", "energy_above_hull_meV_per_atom": 18, "magnetic_order": "none"}, "notes_on_the_results": {"notes": ["Once relaxed, the slab seems to have an electric field inside, which tilts its levels from one face to the other. So its levels are unreliable, and aren't given as values.", "The slab has no gap, because its faces have states of their own or charge passes between them. Moments or a larger reconstruction could open a gap and lower the energy.", "The remaining notes are on the crystal's structure and ground state.", "At its size, the gap in r²SCAN+rVV10 is typically 20 to 40% too narrow, by our tests, and can be under half the real one."]}, "run_times": {"this_property": ["The learned potential PET-OMat, first guess at the structure, which DFT may not use (4 atoms): 7 s on 4 vCPUs (AMD EPYC).", "The learned potential PET-OMat, screening and relaxations of candidate slabs, 3 runs (at most 128 atoms): from 29 s (1 face) to 2.7 min (12 faces) on 16 vCPUs (AMD EPYC), summing to 4.2 min.", "r²SCAN+rVV10 relaxation in a fixed cell, 7 runs (cell with vacuum): from 28 s (16 atoms, 18 k-points, 5 steps) to 82 s (24 atoms, 45 k-points, 4 steps) on 16 vCPUs (AMD EPYC), summing to 6.2 min.", "r²SCAN+rVV10 single point, 14 runs: from 20 s (28 atoms, 9 k-points, cell with vacuum) to 4.6 min (48 atoms, 56 k-points, cell with vacuum) on 16 vCPUs (AMD EPYC), summing to 17 min.", "r²SCAN+rVV10 single point, 6 runs: from 12 s (4 atoms, 256 k-points) to 90 s (4 atoms, 1,976 k-points) on 4 vCPUs (AMD EPYC), summing to 3.3 min.", "r²SCAN+rVV10 single point with band energies, 2 runs (40 atoms, cell with vacuum): 85 s (21 k-points, bands at 21 k-points) and 94 s (16 k-points, bands at 20 k-points) on 16 vCPUs (AMD EPYC).", "r²SCAN+rVV10 single point with band energies (4 atoms, 196 k-points, bands at 1 k-point): 8 s on 4 vCPUs (AMD EPYC).", "HSE06 single point with band energies (4 atoms, 196 k-points, bands at 1 k-point): 30 s on 16 vCPUs (AMD EPYC).", "HSE06 single point, 3 runs (cell with vacuum): from 8.9 min (16 atoms, 15 k-points) to 13 min (28 atoms, 8 k-points) on 16 vCPUs (AMD EPYC), summing to 33 min.", "Together these used 17 vCPU-hours.", "These runs were for 4 cuts of its faces together."]}}